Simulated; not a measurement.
{"property": "capture of carriers at a defect's level", "host": "wurtzite AlN", "formula": "AlN", "space_group": "P6_3mc", "defect": "B on a site of Al next to Li on a site of Al", "symbol": "B_Al–Li_Al", "level": "(-1/-2)", "series": ["Capture at the levels of B_Al–Li_Al in wurtzite AlN", "Capture at the (-1/-2) level of B_Al in wurtzite AlN, alone and with a neighbouring defect", "Capture at the (-1/-2) level of Li_Al in wurtzite AlN, alone and with a neighbouring defect"], "method": "Every value is calculated by DFT, and not measured, in our plane-wave PAW DFT code. Each is under its method's name: the screened hybrid HSE06; DD-r²SCAN, which is r²SCAN with a share of 1/ε∞ = 0.236 of unscreened exact exchange; the middle-range hybrid HISS; or plain r²SCAN, whose gap is too narrow. The cell has 160 sites, on r²SCAN's lattice, with one mean-value k-point and smooth cutoffs centred on 480 eV (HSE06 and HISS) and 510 eV (DD-r²SCAN and r²SCAN). Each charge's start came from a search of many sites, shapes and spins in r²SCAN and HSE06, on an earlier build. HSE06 relaxed those starts. To find two states that a downhill path joins, one charge's structure is then given the other charge and relaxed. Each method relaxed both states at those spins, and followed each along the line through the minima, with closed shells kept unpolarised. Lower electronic states were searched for at both minima's structures, and not at the other points. The points take a looser SCF tolerance than the default, which moved a test's energy by under 0.2 meV. Where the carrier leaves its orbital on the defect, the difference of the two curves is extended as a straight line. Levels have Kumagai and Oba's correction (Phys. Rev. B 89, 195205), and count from that method's own band edges. The ions beyond the cell are added, as a second vibration that a point charge displaces, to the relaxation energies, Huang–Rhys factors, light, barriers and cross-sections. Cross-sections follow Alkauskas, Yan and Van de Walle (Phys. Rev. B 90, 075202), on each method's anharmonic curves. All take HSE06's electron–phonon coupling with the bands within 26 meV of the edge, uncorrected for the cell's charge, and a point charge's Sommerfeld factor at HSE06's harmonic mean mass. That analysis is by our own code. There is no spin–orbit coupling, dispersion term, vibrational entropy or narrowing of the gap by vibrations.", "lab_check": {"result": "This kind missed most of the marks that were set before it was compared with measurements. Only its levels passed. The figures are HSE06's, mostly for Si, Ge and GaN, and no gate oxide or silicon nitride was checked.", "levels": "Passed in HSE06 and DD-r²SCAN, and missed in the other two. 55 of 57 were found, and missed by 0.13 eV on average (10% of the gap), and by up to 0.67. DD-r²SCAN's missed by 0.13, HISS's by 0.18 and r²SCAN's by 0.28. Differences within a host missed by 0.14 eV, which is 90% of their mean size, though those over 0.2 eV had the right sign in 93% of pairs. The only three in oxides (Ga₂O₃ and ZnO) were all about 0.4 eV too shallow (34 to 71% of their depth). HSE06's gaps of GaN and AlN are 8% too narrow, and the other hybrids' 5 to 16% too wide. Oxides' gaps may be further off.", "relaxation_energies": "Missed. 20 were too large by 0.17 eV on average (53% of the measured mean), as an offset and not a factor, and the other hybrids' were larger still. In GaN about 0.07 eV of that comes from how the measured ones are defined. Changes within a host were good to 28%, and those over 0.1 eV had the right sign in 96% of pairs. Ten phonon energies were 37% too low, largely as they leave out the ions beyond the cell.", "light": "Missed. All 16 energies were too low, by 0.45 eV on average (17%; DD-r²SCAN's missed by 12% and HISS's by 11%) and by up to 1.3 in ZnO, though changes over 0.2 eV within a host all had the right sign. Ten widths in GaN were within 11% on average, but their order was unreliable.", "cross_sections": "Missed badly. 30 of 44 got a value. The 16 that release under three times their relaxation energy were off by a median factor of 10, and by up to 10⁵. The other 14 were off by a median factor of about 6,000, and by up to 10¹⁰ or more, nearly all too low, as were all 7 at attractive centres.", "barriers": "Missed. The cross-sections' own had a value for only 11, which missed by 0.02 eV on average, or as much as their size. Of the 16 classical barriers on the curves, 8 were under 0.1 eV, and the rest were 0.12 to 2.3 eV. So a high barrier or a small cross-section here doesn't show that the real capture is slow."}, "known_error": "A random sample, of 69 levels of 25 defects, was repeated in HSE06 in a cell about twice as large, at one k-point. In gaps over 2 eV the levels moved by 0.3% of the gap on average, the relaxation energies by 1.5% of their mean and the barriers by 5% of theirs. In narrower gaps those were 1.3%, 7% and 27%, the last mostly in a few cases. Cross-sections typically moved under twofold, but at worst by over 10⁵ (in Ge). By the later, fuller set of those repeats, about one in nine distances between the minima, and one in seven Huang–Rhys factors, moved by 10% or more. Searching 26 crossings in all coordinates changed their barriers by about 20% of their mean, and lowered 5 by over 0.1 eV. In a small cell, VASP's HSE06 repeated 172 sums of the two relaxation energies to 0.3% of their mean in the wider gaps, and to 0.5% in the narrower. In one more it ended in another electronic state, and was 55% higher. A barrier that rests on an extended curve is rough. Searching 61 defects again, with three times the random moves, found a lower state at 7 of their 183 stable charges (4%).", "definitions": "Q is the mass-weighted distance along the straight line from the higher charge's minimum (x = 0) to the lower's (x = 1). A charge's relaxation energy is its energy at the other's structure above its own minimum. Its phonon energy is from the cell's curvature along Q about that minimum, and its Huang–Rhys factor counts the phonons in its relaxation. A barrier on the curves is the least classical energy at which the two states meet, with the carrier at its band's edge. Tunnelling or a crossing off the line can make a real activation energy far lower, and a repulsive centre's field adds to it. Marcus's is (released − λ)²/4λ, for the mean relaxation energy λ, where the two are within twofold. A capture is inverted if it releases more than the final charge's relaxation energy. Light's energies are vertical ones, between the level and that band's edge. They're given where they lie in the gap and both charges keep the carrier on the defect, and don't show that it glows. A width is at half height, for a Gaussian. It takes one vibration along the line for all those in the cell, and so is narrower than they would give wherever soft and stiff ones both take part. A cross-section is for direct capture by many phonons alone, into one final structure, and is the coefficient over √(3kT/m), with the density-of-states mass. It leaves out capture through excited or hydrogen-like states, other vibrations, Auger capture and light, so a real one can be far larger. The carrier is taken to be in its band, though many oxides trap holes by themselves. A host's atom between the sites, with an empty site beside it, has sometimes just swung aside by about 1 Å, with its bonds whole. A small v is a vacancy.", "band_gap_eV": {"HSE06": 5.59, "DD-r²SCAN": 6.65, "HISS": 6.62, "r²SCAN": 4.91}, "level_above_valence_band_eV": {"HSE06": 2.07, "DD-r²SCAN": 2.63, "HISS": 2.58, "r²SCAN": 1.55}, "distance_between_the_minima_u½Å": {"HSE06": 1.24, "DD-r²SCAN": 1.26, "HISS": 1.29, "r²SCAN": 1.14}, "longest_move_of_an_atom_Å": {"HSE06": 0.22, "DD-r²SCAN": 0.22, "HISS": 0.23, "r²SCAN": 0.2}, "part_of_each_relaxation_energy_from_ions_beyond_the_cell_eV": 0.2, "states": [{"charge": -1, "net_spin_μB": 1, "structure_in_HSE06": "One B lies on a 4-fold site of Al, with 4 N at 1.60 to 1.67 Å. One Li lies on a 4-fold site of Al, with 4 N at 1.94 to 2.47 Å. Those two atoms are 3.34 Å apart.", "relaxation_energy_eV": {"HSE06": 0.86, "DD-r²SCAN": 0.97, "HISS": 1.04, "r²SCAN": 0.62}, "phonon_energy_meV": {"HSE06": 61, "DD-r²SCAN": 64, "HISS": 65, "r²SCAN": 60}, "Huang_Rhys_factor": {"HSE06": 12.0, "DD-r²SCAN": 14.0, "HISS": 15.0, "r²SCAN": 8.8}}, {"charge": -2, "net_spin_μB": 0, "structure_in_HSE06": "One B lies on a 4-fold site of Al, with 4 N at 1.55 to 1.72 Å. One Li lies on a 4-fold site of Al, with 4 N at 2.00 to 2.12 Å. Those two atoms are 3.07 Å apart.", "relaxation_energy_eV": {"HSE06": 0.98, "DD-r²SCAN": 1.04, "HISS": 1.08, "r²SCAN": 0.89}, "phonon_energy_meV": {"HSE06": 68, "DD-r²SCAN": 69, "HISS": 70, "r²SCAN": 69}, "Huang_Rhys_factor": {"HSE06": 13.0, "DD-r²SCAN": 14.0, "HISS": 14.0, "r²SCAN": 12.0}}], "electron_capture": {"reaction": "B_Al–Li_Al(-1) + e⁻ → B_Al–Li_Al(-2)", "centre": "repulsive", "energy_released_eV": {"HSE06": 3.53, "DD-r²SCAN": 4.02, "HISS": 4.04, "r²SCAN": 3.35}, "Marcus's_barrier_eV": {"HSE06": 1.85, "DD-r²SCAN": 2.26, "HISS": 2.08, "r²SCAN": 2.24}, "emitted_light_eV": {"HSE06": 2.55, "DD-r²SCAN": 2.98, "HISS": 2.96, "r²SCAN": 2.47}, "its_width_at_0_K_eV": {"HSE06": 0.63, "DD-r²SCAN": 0.65, "HISS": 0.66, "r²SCAN": 0.62}, "absorbed_light_that_frees_the_carrier_eV": {"HSE06": 4.38, "DD-r²SCAN": 4.99, "HISS": 5.08, "r²SCAN": 3.98}, "doubts_on_the_cross_section": "In HSE06 the capture releases over three times its relaxation energy, where one vibration gives far too little, and other routes usually take over.", "direct_multiphonon_cross_section_at_300_K_cm²": {"HSE06": "under 1e-24", "DD-r²SCAN": "under 1e-24", "HISS": "under 1e-24", "r²SCAN": "under 1e-24"}, "in_HSE06": {"coupling_eV_per_u½Å": 0.003, "coupling_taken_at": "B_Al–Li_Al(-2)", "Sommerfeld_factor_at_300_K": 0.0077}}, "hole_capture": {"reaction": "B_Al–Li_Al(-2) + h⁺ → B_Al–Li_Al(-1)", "centre": "attractive", "energy_released_eV": {"HSE06": 2.07, "DD-r²SCAN": 2.63, "HISS": 2.58, "r²SCAN": 1.55}, "barrier_rests_on_an_extended_curve_in": "HSE06, DD-r²SCAN, HISS and r²SCAN", "barrier_on_the_curves_eV": {"HSE06": "0.5 to 0.7, by where the extension begins", "r²SCAN": "0.4 to 0.7, by where the extension begins"}, "Marcus's_barrier_eV": {"HSE06": 0.36, "DD-r²SCAN": 0.65, "HISS": 0.54, "r²SCAN": 0.21}, "emitted_light_eV": {"HSE06": 1.21, "DD-r²SCAN": 1.66, "HISS": 1.53, "r²SCAN": 0.93}, "its_width_at_0_K_eV": {"HSE06": 0.5, "DD-r²SCAN": 0.6, "HISS": 0.64, "r²SCAN": 0.41}, "absorbed_light_that_frees_the_carrier_eV": {"HSE06": 3.05, "DD-r²SCAN": 3.67, "HISS": 3.66, "r²SCAN": 2.44}, "doubts_on_the_cross_section": "An attractive centre often captures much faster through its hydrogen-like states.", "direct_multiphonon_cross_section_at_300_K_cm²": {"DD-r²SCAN": 5.1e-18, "HISS": 5.8e-17}, "its_range_among_the_hybrids_in_decades": 1.1, "in_HSE06": {"coupling_eV_per_u½Å": 0.089, "coupling_taken_at": "B_Al–Li_Al(-1)", "Sommerfeld_factor_at_300_K": 32.0}}, "agreement_between_methods": {"the_level_lies": {"in the gap's lower half": "HSE06, DD-r²SCAN, HISS and r²SCAN"}, "the_lower_barrier_on_the_curves_is": {"the hole's": "DD-r²SCAN and HISS"}, "the_electron's_capture_is": {"inverted": "HSE06, DD-r²SCAN, HISS and r²SCAN"}, "the_hole's_capture_is": {"inverted": "HSE06, DD-r²SCAN, HISS and r²SCAN"}, "range_of_λ_among_the_hybrids_as_percent_of_its_mean": 15}, "atoms_in_HSE06": {"orbital_that_takes_the_carrier": "By Löwdin's projections at x = 0.5 and one k-point, which can make like atoms differ, it has 66% on N1 (mostly p) and 8% on N4 (mostly p), and 2% on the half of the atoms that is furthest from the defect.", "bonds_and_near_distances_that_change_most_Å_from_-1_to_-2": ["N1–Li1 2.475 → 2.123", "N6–Li1 1.957 → 2.055", "Al1–N1 1.966 → 1.873", "Al2–N1 1.952 → 1.863", "N7–Li1 1.972 → 2.045", "N3–B1 1.653 → 1.724"], "columns": "atom | place at x = 0, in Å from the defect's middle | move to x = 1, in Å | moments at x = 0 and 1, in μB | Bader charges likewise", "nearest_atoms": ["B1 | 1.67 -0.04 -0.01 | -0.07 -0.07 -0.04 | 0.02 0.00 | 2.19 2.17", "Li1 | -1.67 0.04 0.01 | 0.20 -0.08 -0.05 | 0.02 0.00 | 0.87 0.87", "N2 | 1.62 -0.06 1.63 | 0.00 -0.01 0.01 | 0.00 0.00 | -2.40 -2.40", "N4 | 3.01 -0.85 -0.58 | 0.03 0.00 0.01 | 0.08 0.00 | -2.33 -2.39", "N5 | -1.51 1.84 -0.68 | -0.01 0.01 0.00 | 0.01 0.00 | -2.44 -2.45", "N6 | -3.17 -1.02 -0.67 | 0.01 0.00 0.00 | 0.01 0.00 | -2.44 -2.44", "N7 | -1.50 -0.07 1.97 | -0.01 0.01 0.04 | 0.02 0.00 | -2.44 -2.45", "Al1 | 0.09 -0.92 -2.56 | 0.01 0.00 0.12 | 0.03 0.00 | 2.48 2.47", "Al2 | 0.09 -2.75 -0.02 | 0.02 0.08 -0.03 | 0.03 0.00 | 2.48 2.48"]}, "curves_in_HSE06": {"columns": "x | Q in u½Å | the cell's energy in eV above its own minimum, of B_Al–Li_Al(-1) | of B_Al–Li_Al(-2). Brackets mark a point that the curve leaves out, as one charge's electrons are changing their state there or before it, and a dash one that wasn't obtained.", "points": ["-1.97 | -2.45 | 2.588 | 6.000", "-1.43 | -1.78 | 1.392 | 4.172", "-0.93 | -1.16 | 0.595 | 2.718", "-0.45 | -0.56 | 0.140 | 1.583", "0.00 | 0.00 | 0.000 | 0.780", "0.25 | 0.31 | 0.044 | 0.448", "0.50 | 0.62 | 0.174 | 0.203", "0.75 | 0.93 | 0.386 | 0.052", "1.00 | 1.24 | 0.656 | 0.000", "1.81 | 2.25 | – | 0.622", "2.19 | 2.73 | – | 1.432", "2.56 | 3.19 | – | 2.647"]}, "host_crystal": {"primitive_cell_Å": ["3.1071 0.0000 0.0000", "-1.5536 2.6908 0.0000", "0.0000 0.0000 4.9789"], "supercell_matrix": [[-4, 0, 0], [1, -2, 2], [2, 5, 0]], "nearest_image_Å": 12.4, "means_over_directions_in_r²SCAN": {"optical_permittivity": 4.24, "static_permittivity": 8.23, "mean_longitudinal_optical_phonon_meV": 113}, "masses_of_one_band_and_valley_in_HSE06": {"electron": {"density_of_states": 0.3, "harmonic_mean": 0.3}, "hole": {"density_of_states": 1.6, "harmonic_mean": 0.64}}}, "run_times": ["HSE06 relaxation and search for lower electronic states in our DFT code, 3 runs (160 atoms): 21 to 24 s each on one H100.", "HSE06 in our DFT code: both charges' relaxations, the points of both curves, and the searches for lower electronic states (160 atoms): 122 s on one H100.", "HSE06 relaxation of the perfect supercell, and band edges in the primitive cell, in our DFT code (160 atoms): 16 s on one H200.", "HSE06 electron–phonon couplings with the band edges in our DFT code (160 atoms): 86 s on one H100.", "DD-r²SCAN in our DFT code: both charges' relaxations, the points of both curves, and the searches for lower electronic states (160 atoms): 130 s on one H100.", "DD-r²SCAN relaxation of the perfect supercell, and band edges in the primitive cell, in our DFT code (160 atoms): 17 s on one H200.", "HISS in our DFT code: both charges' relaxations, the points of both curves, and the searches for lower electronic states (160 atoms): 170 s on one H100.", "HISS relaxation of the perfect supercell, and band edges in the primitive cell, in our DFT code (160 atoms): 34 s on one H200.", "r²SCAN in our DFT code: both charges' relaxations, the points of both curves, and the searches for lower electronic states (160 atoms): 458 s on 32 vCPUs (AMD EPYC 9755).", "r²SCAN relaxation of the perfect supercell, and band edges in the primitive cell, in our DFT code (160 atoms): 12 s on one H200."]}